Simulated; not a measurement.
{"material": "amorphous Co₈₂C₇B₆P₅", "nominal_atomic_percent": {"B": 6.0, "C": 7.0, "Co": 82.0, "P": 5.0}, "how_its_cells_were_made": "The learned potential PET-OMat-S 1.0 cooled 4 melts of about 100 atoms (starting temperature 2400 to 2600 K) at 66 to 73 K/ps, with its pressure corrected to DFT's, to 45% of their starting temperature, and then to 300 K in a few ps. VASP, in r²SCAN at one k-point, with collinear spin from a ferromagnetic start, then relaxed each glass's atoms and volume at 0 K. So fast a quench leaves more disorder than a real glass has, and the composition may really crystallise or unmix.", "cell": "Number 3 of 4. One cell's values scatter about the glass's.", "atoms_in_the_cell": {"B": 6, "C": 7, "Co": 81, "P": 5}, "structure": {"method": "A learned potential's quench, relaxed in r²SCAN by VASP.", "cubic_cell_side_angstrom": 10.035, "positions_angstrom": {"B": [[5.29, 6.11, 9.85], [0.16, 8.3, 9.48], [3.32, 5.43, 2.94], [9.87, 7.98, 6.39], [7.25, 5.34, 8.06], [7.91, 4.34, 5.55]], "C": [[0.88, 1.83, 6.54], [4.51, 0.89, 6.27], [9.88, 0.22, 4.1], [1.22, 1.93, 9.58], [2.24, 4.98, 10.02], [4.4, 8.62, 1.06], [8.07, 2.19, 7.88]], "Co": [[6.49, 1.76, 8.88], [9.67, 2.46, 0.69], [5.23, 5.91, 7.27], [4.26, 0.85, 8.13], [5.27, 8.54, 2.85], [4.05, 4.59, 1.18], [7.43, 7.51, 3.99], [3.42, 9.82, 2.19], [5.19, 6.2, 3.01], [9.55, 6.05, 5.53], [7.92, 0.21, 4.65], [1.38, 1.27, 2.13], [9.12, 4.64, 7.44], [5.64, 4.74, 5.26], [9.76, 9.46, 2.03], [2.87, 2.14, 6.28], [3.32, 1.3, 3.99], [3.28, 7.27, 7.26], [9.81, 7.0, 0.87], [3.64, 5.31, 8.86], [1.73, 6.81, 9.35], [5.85, 4.37, 9.2], [3.04, 4.79, 6.61], [4.16, 2.7, 9.57], [7.87, 0.96, 0.77], [6.02, 1.2, 2.96], [2.02, 3.2, 0.68], [6.02, 2.7, 0.95], [0.93, 1.84, 4.52], [9.53, 8.36, 4.4], [2.15, 3.43, 8.34], [0.28, 10.01, 6.04], [8.93, 2.1, 6.14], [3.68, 6.22, 4.96], [2.73, 0.85, 0.14], [1.63, 9.5, 3.84], [5.2, 0.24, 0.5], [3.68, 6.96, 0.71], [0.89, 3.74, 6.24], [1.17, 6.0, 7.2], [7.4, 6.13, 6.25], [9.04, 1.5, 2.97], [7.82, 8.58, 6.33], [5.21, 8.89, 7.17], [0.22, 0.26, 9.85], [7.74, 3.17, 2.28], [3.37, 8.81, 9.08], [9.95, 2.43, 8.27], [1.76, 8.68, 0.89], [8.28, 8.68, 9.98], [6.48, 5.09, 1.44], [1.55, 5.32, 4.29], [6.61, 0.97, 6.63], [9.19, 7.07, 8.08], [6.04, 7.73, 0.65], [8.55, 0.27, 8.08], [7.28, 2.65, 4.55], [8.97, 4.78, 1.31], [3.01, 9.7, 6.17], [9.43, 3.83, 4.4], [3.97, 2.02, 1.83], [5.64, 7.4, 5.36], [5.38, 9.88, 4.89], [4.64, 3.31, 7.43], [2.9, 7.4, 2.94], [9.52, 6.02, 3.19], [1.65, 7.63, 5.47], [5.15, 2.29, 5.21], [8.05, 3.6, 9.41], [1.73, 0.84, 7.95], [0.45, 3.54, 2.54], [0.32, 4.76, 9.48], [2.65, 3.48, 2.98], [1.22, 8.58, 7.8], [7.4, 9.35, 2.42], [6.95, 3.53, 7.08], [1.66, 5.54, 1.69], [7.78, 6.09, 9.79], [5.3, 3.64, 3.1], [7.38, 5.12, 3.72], [6.71, 7.43, 8.23]], "P": [[0.84, 7.6, 2.74], [3.72, 8.45, 4.57], [6.49, 9.55, 8.91], [7.8, 7.06, 1.84], [3.6, 3.74, 4.84]]}}, "density": {"method": "The volume that VASP's r²SCAN gave after the learned potential's quench.", "known_error": "Against 31 measured amorphous metals it was 3% high on average, and its root-mean-square error in a change was 9%.", "g_per_cm3": 8.34}}